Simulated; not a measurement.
{"formula": "SrZrF6", "space_group": "Cmme", "property": "point defect", "of": {"defect": "O on F's site", "site": ["F", "8m", 0, 0.0764, 0.1543]}, "method": {"name": "r²SCAN supercell at one k-point, searched from several starting structures in PBEsol, relaxed in VASP, given its energies by single points in our DFT code, corrected for its size, and set against HSE06's band edges", "program": "VASP 6.6.1 for the supercells' structures, with our DFT code for their energies, our DFT code for the band edges and the permittivity, and pydefect 0.10.1 for the correction", "known_error": "Twenty-four acceptors' levels were 0.26 eV from measured ones on average, and mostly too deep; formation energies were 0.5 eV off for Schottky and Frenkel pairs, nearly all in halides, and a like calculation of neutral oxygen vacancies was 0.8 eV off. All those tests but the oxygen vacancies' had VASP's energies for the supercells, and not our DFT code's. The cells weren't relaxed again in our DFT code, which would usually change the energies only slightly. A capture's relaxation and emission peak are more sensitive to that."}, "notes": ["The remaining notes are on the crystal's structure and ground state.", "The gap of a halide in r²SCAN is typically 25 to 35% too narrow, by our tests."], "caution": "Some of these results are doubtful; see the notes after them.", "values": {"host_band_gap_eV": 8.72, "stable_charges": [3, 2, 1, 0, -1], "transition_levels": [{"charges": "+3/+2", "above_valence_band_eV": 0.97, "below_conduction_band_eV": 7.75}, {"charges": "+2/+1", "above_valence_band_eV": 1.59, "below_conduction_band_eV": 7.13}, {"charges": "+1/0", "above_valence_band_eV": 2.06, "below_conduction_band_eV": 6.66}, {"charges": "0/-1", "above_valence_band_eV": 3.51, "below_conduction_band_eV": 5.21}], "formation_energy_with_fermi_level_at_valence_band_top_eV": {"+3": null, "+2": -1.51, "+1": null, "0": 2.13, "-1": 5.65}, "formation_energy_with_fermi_level_in_mid_gap_eV": 1.29, "growth_for_these_energies": {"favours_the_defect": "most", "chemical_potentials_from_elements_at_0_K_eV": {"O": -1.1, "F": -2.82}, "in_equilibrium_with": ["O₂ gas at 1000 K and 1 bar", "solid Sr₅Zr₃F₂₂ from the Materials Project", "solid SrZr₃O₄F₆ (structure by analogy)"]}, "unpaired_electrons": {"+3": null, "+2": 1, "+1": null, "0": 1, "-1": 0}, "capture_of_a_carrier": {"charge_before": 0, "captures": "electron", "zero_phonon_line_eV": 5.21, "relaxation_energy_eV": 2.2, "mean_phonon_energy_meV": 42, "huang_rhys_factor": null, "classical_barrier_to_nonradiative_capture_eV": null, "emission_peak_if_radiative_eV": 3.01, "emission_width_at_300_K_eV": 0.87}}, "structure": {"cell": {"a": 7.55, "b": 10.946, "c": 5.332}, "sites": [["Sr", "4g", 0, 0.25, 0.4531], ["Zr", "4a", 0.25, 0, 0], ["F", "8m", 0, 0.0764, 0.1543], ["F", "16o", 0.1888, 0.1281, 0.7385]], "relaxed_in": "r²SCAN", "starting_structure": "a calculated one from the Materials Project"}, "ground_state": {"method": "r²SCAN", "program": "our DFT code", "energy_above_hull_meV_per_atom": 0, "magnetic_order": "none"}, "notes_on_the_results": {"notes": ["Charges from +3 to −1 were calculated, in a supercell of 96 atoms whose images lie 10.7 Å apart. There, at one mean-value k-point, away from Γ, VASP relaxed 20 defect structures with PBEsol, and then, with r²SCAN, the best at each charge that the defect held. A relaxation stops, often at its first step in the second functional, once it is predicted to gain under 4 meV more in the first or 8 meV in the second, and that gain is counted. One that runs out of steps may have up to 50 meV left. The size correction (after Kumagai and Oba) uses a static permittivity of 8.4 to 14.4 by axis. Of two sites it is on the one that is lowest at a charge of −1, by 0.45 eV in PBEsol. Its other charges were started only there, and on another site its levels may differ.", "Aligned by the mean electrostatic potential, HSE06's valence-band top lies 1.05 eV below r²SCAN's, and its conduction-band bottom 0.50 eV above r²SCAN's, whose gap is 7.17 eV with the supercell's settings. Unless it is said below, a deep level stays put while those edges move, so its depth changes by that edge's shift.", "The formation energies and levels are from single points in our DFT code with r²SCAN, at the same k-point, on the structures that VASP relaxed: the perfect cell's and the defect's at charges of +3, +2, +1, 0 and −1. The elements' energies are our DFT code's too, as the chemical potentials are. The structures, the spins, the orbitals that decide which states count and the relaxation that follows a capture are VASP's. So are r²SCAN's own gap and band edges above, and the energy by which the perfect crystal traps a carrier, which therefore compares only roughly with the energies here.", "At a charge of −1, it has 2 Zr at 2.03 Å, 5 F at 2.38 to 2.76 Å and 1 Sr at 2.43 Å, where F had 2 Zr at 2.22 Å, 5 F at 2.35 to 2.70 Å and 1 Sr at 2.48 Å. At a charge of 0, with one unpaired electron and 86% of the atoms' spin on one O, it has 2 Zr at 2.23 Å, 7 F at 2.38 to 2.72 Å and 1 Sr at 2.54 Å, where F had 2 Zr at 2.22 Å, 7 F at 2.35 to 2.71 Å and 1 Sr at 2.48 Å. At a charge of +1, it has 2 F at 1.50 to 2.87 Å, 1 Zr at 2.13 Å and 1 Sr at 2.61 Å, where F had 2 Zr at 2.22 Å, 5 F at 2.35 to 2.70 Å and 1 Sr at 2.48 Å (of which 1 Zr is now 3.18 Å away and 3 F are now 2.66 to 3.55 Å away), and lies 1.0 Å off the site. At a charge of +2, with one unpaired electron and 76% of the atoms' spin on one O, it has 2 F at 1.44 to 2.53 Å, where F had 2 Zr at 2.22 Å, 5 F at 2.35 to 2.70 Å and 1 Sr at 2.48 Å (of which 1 Sr is now 2.91 Å away, 2 Zr are now 3.25 to 3.45 Å away and 4 F are now 2.84 to 4.72 Å away), and lies 2.0 Å off the site, and one F atom has moved 1.8 Å towards the defect's site. At a charge of +3, it has 4 F at 1.62 to 1.92 Å, where F had 2 Zr at 2.22 Å, 5 F at 2.35 to 2.70 Å and 1 Sr at 2.48 Å (of which 1 Sr is now 2.98 Å away, 2 Zr are now 3.38 Å away and 5 F are now 2.58 to 4.77 Å away), and lies 2.0 Å off the site, and one F atom has moved 1.9 Å towards the defect's site.", "At a charge of 0 the defect can capture an electron from the conduction-band bottom, which frees 5.21 eV. The atoms then move, by 4.2 amu^½ Å in mass-weighted distance, and give 2.20 eV to phonons, so the emission peaks at 3.01 eV. Of that relaxation, 0.60 eV is the correction for the cell's size, mostly for the ions' polarisation beyond it. The motion and its forces are only those within the cell. By the forces that set off that motion, the phonons' mean energy is 42 meV. That makes the band 0.72 eV wide at half its height in the cold, and 0.87 eV at 300 K. The classical barrier to capture and the Huang–Rhys factor are too sensitive to the small forces that were left on the initial structure to be given. Any error in HSE06's gap passes into these energies. Stiff modes rule the phonons' mean energy, so a Huang–Rhys factor made from it would be a lower bound. The electron is taken from its band's edge, though by this method it first traps itself in this crystal, by 1.41 eV, which would lower the zero-phonon line by as much. In our tests in GaN, this method's emission peaks were 0.15 to 0.9 eV too low.", "The spin isn't settled, since with two unpaired electrons the charge of +1 lies only about 0.01 eV higher than with none.", "F₂ and O₂ are taken as no richer than at 1000 K and 1 bar, and all else is at 0 K. With the Fermi level near enough to the valence-band top, or less than 3.07 eV below the conduction-band bottom, its energy is below zero, so it would form until it had pushed the Fermi level back.", "The level (+3/+2) lies inside r²SCAN's own valence band, and would leave the gap if it moved with that edge to HSE06's. By this method, the last hole at a charge of +3, +2 and +1 is bound hardly more deeply, if at all, than one that traps itself in the perfect crystal, which gains 1.87 eV with its self-interaction avoided. So it may belong or pass to the host, and those charges may not be stable. Each charge's spin was chosen at a k-point that splits degenerate levels, and in PBEsol unless another came close there, so a higher one may be the true one. At a charge of +2 and +3 it has moved so far that it is really an interstitial beside a vacancy. Only the nearest neighbours are listed, so longer bonds may be left out. HSE06 often makes so wide a gap too narrow, by a few tenths of an eV or, in the widest, by over 2 eV, so levels may lie further from one edge or both than is given, and one just inside the true gap may be missed. The edges' error also passes into the formation energies of charged states, and of those with a shallow or localised carrier.", "With two or more holes, this defect may have a lower structure than the search found, since the atoms around it can then bond or move in more ways than were tried. So the values that this is likeliest to change aren't given, and the others are for the structures that were found."]}, "run_times": {"this_property": ["Our DFT code, r²SCAN single point (16 atoms, 54 k-points): 13 s on 4 vCPUs (Intel Xeon).", "Our DFT code, HSE06 single point with band energies (16 atoms, 36 k-points, bands at 1 k-point): 53 s on 16 vCPUs (Intel Xeon).", "Our DFT code, r²SCAN single point with band energies (16 atoms, 90 k-points, bands at 4 k-points): 15 s on 4 vCPUs (Intel Xeon).", "Our DFT code, r²SCAN DFPT Γ-point phonons, permittivity and Born charges with their ground state (16 atoms, 54 k-points, further k-points of its own for the field's response): 24 s on 16 vCPUs (AMD EPYC).", "pydefect, finite-size charge corrections, 24 runs: 2 to 3 s each on 4 vCPUs, summing to 53 s.", "Our DFT code, r²SCAN single point, 6 runs (96 atoms, 1 k-point): from 49 s (charged cell) to 98 s (spin-polarised, charged cell) on 4 vCPUs (Intel Xeon), summing to 6.9 min.", "Its runs, timed or not, include those on the perfect crystal, and any on an element, but not those behind its hull of competing phases."]}}